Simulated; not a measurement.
{"subject": "MgZnO₂ with W on 6.25% of the Mg sites (1.3×10²¹ cm⁻³)", "series": ["Dopants on 6.25% of the Mg sites of MgZnO₂ (1.3×10²¹ cm⁻³)", "W on Mg in MgZnO₂"], "host": {"name": "MgZnO₂", "space_group": "Pmc2_1", "conventional_vectors_ang": {"a": [-3.265, 0.0, 0.0], "b": [0.0, 5.614, 0.0], "c": [0.0, 0.0, -5.153]}, "about": "Its lattice was relaxed beforehand in our DFT code, with r²SCAN. It's an ordered model of an alloy whose real crystals are usually disordered.", "conduction_edge_at": "Γ", "valence_edge_at": "Γ"}, "cell": {"about": "One neutral dopant in a periodic cell with the undoped lattice, so the dopants form an ordered array, all of them substitutional, with no pairs, clusters or compensating defects. It doesn't show whether so much can be dissolved, or how much of it would be active in a real sample. In particular, one neutral dopant can't form a negative DX centre by taking another's electron.", "formula": "Mg15Zn16O32W", "nearest_dopants_apart_ang": 10.0, "vectors_ang": [[6.529, 5.614, 5.153], [-6.529, -5.614, 5.153], [6.529, -5.614, -5.153]]}, "structure": {"method": "r²SCAN in VASP 6.6.1 (our patched build), on a k-mesh of 3×3×3, through Γ, with our own optimiser. PBEsol first relaxed 7 starts with no symmetry in a cell of 64 atoms: the dopant on its site, with its neighbours moved out or in, with a bond broken in either of two ways, and shaken. r²SCAN then relaxed the lowest few there, each with the symmetry that it nearly had, and the best once more with no symmetry and a bond stretched. That search was repeated in a cell of 32 atoms, where free electrons cost more, and its best form, if new, was tried too. A form with less symmetry is taken only if it's lower by about 0.03 eV. In r²SCAN, a dopant whose valence differs from the replaced atom's began with a moment, and unless one is given lost it, or was lower without it. A hybrid's own relaxation, which wasn't run, might trap a carrier that this leaves free.", "known_error": "The search can miss a lower form for a dopant with two or more spare electrons. ", "site": "Mg site, beside 4 O", "point_group": "m", "keeps_the_site's_symmetry": true, "dopant's_move_ang": 0.4, "bonds_ang": ["O 1.924", "O 1.924", "O 1.949", "O 2.327"], "moment_bohr_magnetons": 2.0, "the_replaced_atom's_bonds_ang": ["O 1.957", "O 1.957", "O 1.967", "O 1.973"], "atoms_near_the_dopant_ang": ["W 0.000 0.000 0.000", "O 1.711 0.211 0.853", "O -1.711 0.211 0.854", "O 0.000 -0.478 -1.890", "O 0.000 -2.235 0.647", "Zn 1.411 2.387 0.026", "Zn -1.411 2.387 0.026", "Zn -1.713 0.597 -2.501", "Zn 1.713 0.597 -2.501", "Zn 1.643 0.501 2.841", "Zn -1.643 0.501 2.841", "O 0.000 -0.452 3.341", "Mg 3.353 -0.473 0.062", "Mg -3.353 -0.473 0.062", "Mg 0.000 -2.390 -2.467", "Mg 0.000 -2.283 2.629", "Zn 1.648 -3.166 0.086", "Zn -1.648 -3.166 0.086", "O -1.655 2.466 -1.988", "O 1.655 2.466 -1.988", "O 0.000 3.582 0.790", "O -3.275 -0.449 -1.904", "O 3.275 -0.449 -1.904", "O -1.667 -3.205 -1.908", "O 1.667 -3.205 -1.908", "O 3.307 -2.303 0.692", "O -3.307 -2.303 0.692", "Mg 0.000 3.353 -2.517"], "other_forms": [{"energy_over_it_eV": 0.11, "site": "Mg site, beside 4 O", "point_group": "m", "keeps_the_site's_symmetry": true, "dopant's_move_ang": 0.38, "bonds_ang": ["O 1.941", "O 1.941", "O 1.943", "O 2.268"], "moment_bohr_magnetons": 2.82}, {"energy_over_it_eV": 0.12, "site": "Mg site, beside 4 O", "point_group": "m", "keeps_the_site's_symmetry": true, "dopant's_move_ang": 0.52, "bonds_ang": ["O 1.854", "O 2.079", "O 2.105", "O 2.105"], "moment_bohr_magnetons": 2.01}, {"energy_over_it_eV": 0.19, "site": "Mg site, beside 4 O", "point_group": "m", "keeps_the_site's_symmetry": true, "dopant's_move_ang": 0.56, "bonds_ang": ["O 1.875", "O 2.073", "O 2.115", "O 2.115"], "moment_bohr_magnetons": 2.0}], "notes": ["Another site or form lies close, and the other methods might prefer it."]}, "lattice_strain": {"method": "r²SCAN in VASP 6.6.1 (our patched build): the doped cell's stress, less the undoped cell's and corrected for the plane waves' cutoff and the forces left on its atoms, over the host's stiffness. This is the strain that would free the cell, to first order, averaged over the dopant's orientations. It includes the free carriers' own effect. The bands below are at the undoped lattice, and the gap's further change is the undoped host's under this strain, in r²SCAN.", "known_error": "Against measured lattices, for 17 dopants in Si, Ge, diamond, GaAs, GaSb and two oxides, the median error in the strain over the dopants' density was 0.25 Å³, or 9%, with every sign right, which passed our check. In those oxides, Nb's in SrTiO₃ was 1% too large, and Sn's in In₂O₃ 37% too small. It has no layered host.", "mean_linear_strain_percent": 0.406, "by_axis_percent": {"along a": -0.054, "along b": 0.53, "along c": 0.741}, "linear_strain_over_the_dopants'_density_ang3": 3.06, "gap's_further_change_eV": -0.052}, "bands": {"method": "Each method is a self-consistent run in VASP 6.6.1 (our patched build) on the structure above, with a Gaussian smearing of 0.08 eV and no spin–orbit coupling. Our own script unfolds its orbitals by projecting them on the host's Bloch states. A doped cell's band edge is where most of the weight of the host's edge state has gone, so the dopant's own states may lie in the gap beyond it. Where the dopant splits degenerate states, an edge or valley is the mean of those that fold onto one k-point of the cell. Changes are from the same cell with no dopant, and an edge's own shift is against the mean potential at the cores of the host's atoms beyond the dopant's neighbours. A share on an atom is that of the weight within all the atoms' spheres. Carriers count as free where over half of their orbital (or 35%, if that gives a whole number of them) lies on the host's few states nearest the edge, or nearly all on its nearest dozen, and the edge itself holds some. Two filled orbitals that share one such state evenly count as one. The plane waves reach 430 eV, with the PAW files Mg_GW, O_GW, W_sv and Zn_GW. Levels are from the doped cell's valence edge, and their ranges are over the k-points that were run. The dopant's own are the states with over a quarter of their weight on it, within the energies that were looked at. For these levels, an edge that isn't well defined is taken as the undoped cell's, aligned by the potential at the cores, or, in a cell with no free carriers or partly filled band, as its lowest empty level, if that is higher.", "known_error": "Which of a dopant's carriers are bound, and its own levels, weren't checked against measurements, and one dopant in a cell can't be a mixture of charge states. Mo on 6.25% of In₂O₃'s In sites has no free electrons here in HSE06, though measured Mo-doped films have 2 to 5×10²⁰ cm⁻³. In our tests on F in ZnO and Al in Si, a cutoff of 620 eV with finer grids moved the meta-GGAs' change of gap, Fermi level and mass by at most 1%. For Al in 54 atoms of Si, a finer k-mesh moved HSE06's by 3%, 1% and under 1%. The array's shape matters. For 147 dopants in two shapes of cell, scaled to one concentration, r²SCAN's change of gap differed by a median of 0.012 eV (28% of it), and for one in ten by over 0.04 eV, or more than its own size. ", "HSE06, a screened hybrid": {"k_mesh": "2×2×2, shifted off Γ", "spin": "It was started with a moment, and the array's moments are all parallel. An edge's level is the two spins' mean.", "outcome": "It gives no free carriers.", "moment_bohr_magnetons": {"cell": 2.0, "in_the_dopant's_sphere": 1.52, "in_its_neighbours'": 0.19}, "undoped_gap_eV": 3.844, "conduction_edge": {"note": "It isn't well defined, since the dopant spreads its weight over levels that lie well apart.", "split_in_the_minority_spin_between": [{"shift_eV": -0.878, "weight_percent": 57}, {"shift_eV": 0.719, "weight_percent": 41}]}, "valence_edge": {"shift_eV": -0.041, "weight_kept_percent": 87, "on_the_dopant_percent": 0.1, "split_in_the_majority_spin_between": [{"shift_eV": -0.227, "weight_percent": 9}, {"shift_eV": -0.008, "weight_percent": 75}], "minority_spin_over_majority_eV": 0.005}, "gap_between_the_cell's_filled_and_empty_bands_at_the_k_points_run_eV": 0.944, "impurity_bands_in_the_gap": [{"spin": "majority", "range_at_its_few_k_points_eV": [2.58, 2.94], "on_the_dopant_percent": 61, "on_its_neighbours_percent": 18, "can_hold_electrons": 3}, {"spin": "minority", "range_at_its_few_k_points_eV": [3.01, 3.44], "on_the_dopant_percent": 27, "on_its_neighbours_percent": 16, "can_hold_electrons": 1}], "dopant's_own_levels": [{"shell": "d", "lies": "in the gap", "spin": "majority", "mean_eV": 2.79, "range_eV": [2.63, 2.94], "filled_percent": 100, "on_the_dopant_percent": 66}, {"shell": "d", "lies": "in the gap", "spin": "minority", "mean_eV": 3.36, "range_eV": [3.27, 3.44], "filled_percent": 100, "on_the_dopant_percent": 27}, {"shell": "d", "lies": "in the conduction band", "spin": "minority", "mean_eV": 5.91, "range_eV": [5.81, 5.97], "filled_percent": 0, "on_the_dopant_percent": 63}, {"shell": "d", "lies": "in the conduction band", "spin": "majority", "mean_eV": 6.02, "range_eV": [5.85, 6.22], "filled_percent": 0, "on_the_dopant_percent": 58}, {"shell": "d", "lies": "in the conduction band", "spin": "minority", "mean_eV": 6.6, "range_eV": [6.25, 7.08], "filled_percent": 0, "on_the_dopant_percent": 52}], "energies_looked_at_eV": [-1.1, 7.9], "notes": ["Its k-mesh is too coarse to give a wide band's mean level or filling, and may part one such band into several entries."]}, "r²SCAN, a meta-GGA": {"k_mesh": "3×3×3, through Γ", "spin": "It was started with a moment, and the array's moments are all parallel. An edge's level is the two spins' mean.", "outcome": "It gives no free carriers.", "moment_bohr_magnetons": {"cell": 2.0, "in_the_dopant's_sphere": 1.46, "in_its_neighbours'": 0.22}, "undoped_gap_eV": 2.658, "conduction_edge": {"note": "It isn't well defined, since the dopant spreads its weight over levels that lie well apart.", "split_in_the_majority_spin_between": [{"shift_eV": -0.735, "weight_percent": 54}, {"shift_eV": 0.625, "weight_percent": 43}]}, "valence_edge": {"shift_eV": -0.038, "weight_kept_percent": 86, "on_the_dopant_percent": 0.2, "minority_spin_over_majority_eV": 0.005}, "gap_between_the_cell's_filled_and_empty_bands_at_the_k_points_run_eV": 0.566, "impurity_bands_in_the_gap": [{"spin": "majority", "mean_eV": 2.33, "range_eV": [1.96, 2.41], "filled_percent": 100, "on_the_dopant_percent": 54, "on_its_neighbours_percent": 17, "can_hold_electrons": 2}, {"spin": "majority", "mean_eV": 2.65, "range_eV": [2.65, 2.66], "filled_percent": 100, "on_the_dopant_percent": 69, "on_its_neighbours_percent": 22, "can_hold_electrons": 1}, {"spin": "minority", "mean_eV": 2.65, "range_eV": [2.22, 2.76], "filled_percent": 100, "on_the_dopant_percent": 25, "on_its_neighbours_percent": 16, "can_hold_electrons": 1}], "dopant's_own_levels": [{"shell": "d", "lies": "in the gap", "spin": "majority", "mean_eV": 2.48, "range_eV": [2.21, 2.66], "filled_percent": 100, "on_the_dopant_percent": 65}, {"shell": "d", "lies": "in the conduction band", "spin": "majority", "mean_eV": 4.69, "range_eV": [4.52, 5.03], "filled_percent": 0, "on_the_dopant_percent": 54}, {"shell": "d", "lies": "in the conduction band", "spin": "minority", "mean_eV": 4.96, "range_eV": [4.46, 5.67], "filled_percent": 0, "on_the_dopant_percent": 55}], "energies_looked_at_eV": [-1.1, 6.8]}, "TASK, a meta-GGA made for band gaps": {"k_mesh": "3×3×3, through Γ", "spin": "It was started with a moment, and the array's moments are all parallel. An edge's level is the two spins' mean.", "outcome": "It gives no free carriers.", "moment_bohr_magnetons": {"cell": 2.0, "in_the_dopant's_sphere": 1.61, "in_its_neighbours'": 0.13}, "undoped_gap_eV": 3.779, "conduction_edge": {"note": "It isn't well defined, since the dopant spreads its weight over levels that lie well apart.", "split_in_the_minority_spin_between": [{"shift_eV": -0.887, "weight_percent": 48}, {"shift_eV": 0.552, "weight_percent": 49}]}, "valence_edge": {"shift_eV": -0.028, "weight_kept_percent": 86, "on_the_dopant_percent": 0.1, "minority_spin_over_majority_eV": 0.005}, "gap_between_the_cell's_filled_and_empty_bands_at_the_k_points_run_eV": 0.936, "conduction_band_at_the_level_that_one_electron_for_each_dopant_would_reach": {"slope_over_the_undoped_band's": 0.82, "with_only_the_seven_nearest_put_down_to_the_array": 0.79, "with_the_array's_own_slowing": 0.63, "weight_kept_percent": 64, "on_the_dopant_percent": 15.0, "mostly_in_its_shell": "d", "on_the_replaced_atom_when_undoped_percent": 0.5}, "impurity_bands_in_the_gap": [{"spin": "majority", "mean_eV": 2.56, "range_eV": [2.35, 2.63], "filled_percent": 100, "on_the_dopant_percent": 56, "on_its_neighbours_percent": 18, "can_hold_electrons": 2}, {"spin": "majority", "mean_eV": 2.89, "range_eV": [2.89, 2.9], "filled_percent": 100, "on_the_dopant_percent": 70, "on_its_neighbours_percent": 22, "can_hold_electrons": 1}, {"spin": "minority", "mean_eV": 3.16, "range_eV": [2.92, 3.23], "filled_percent": 100, "on_the_dopant_percent": 27, "on_its_neighbours_percent": 15, "can_hold_electrons": 1}], "dopant's_own_levels": [{"shell": "d", "lies": "in the gap", "spin": "majority", "mean_eV": 2.58, "range_eV": [2.35, 2.63], "filled_percent": 100, "on_the_dopant_percent": 63}, {"shell": "d", "lies": "in the gap", "spin": "majority", "mean_eV": 2.89, "range_eV": [2.89, 2.9], "filled_percent": 100, "on_the_dopant_percent": 70}, {"shell": "d", "lies": "in the gap", "spin": "minority", "mean_eV": 3.17, "range_eV": [3.11, 3.23], "filled_percent": 100, "on_the_dopant_percent": 27}, {"shell": "d", "lies": "in the conduction band", "spin": "majority", "mean_eV": 5.22, "range_eV": [5.04, 5.43], "filled_percent": 0, "on_the_dopant_percent": 62}, {"shell": "d", "lies": "in the conduction band", "spin": "minority", "mean_eV": 5.43, "range_eV": [5.26, 5.57], "filled_percent": 0, "on_the_dopant_percent": 59}, {"shell": "d", "lies": "in the conduction band", "spin": "minority", "mean_eV": 6.26, "range_eV": [5.87, 6.6], "filled_percent": 0, "on_the_dopant_percent": 53}], "energies_looked_at_eV": [-1.2, 7.7]}, "LAK, a meta-GGA made for gaps and bonding": {"k_mesh": "3×3×3, through Γ", "spin": "It was started with a moment, and the array's moments are all parallel. An edge's level is the two spins' mean.", "outcome": "It gives no free carriers.", "moment_bohr_magnetons": {"cell": 2.0, "in_the_dopant's_sphere": 1.52, "in_its_neighbours'": 0.22}, "undoped_gap_eV": 2.852, "conduction_edge": {"note": "It isn't well defined, since the dopant spreads its weight over levels that lie well apart.", "split_in_the_majority_spin_between": [{"shift_eV": -0.872, "weight_percent": 47}, {"shift_eV": 0.559, "weight_percent": 50}]}, "valence_edge": {"shift_eV": -0.034, "weight_kept_percent": 86, "on_the_dopant_percent": 0.1, "minority_spin_over_majority_eV": 0.004}, "gap_between_the_cell's_filled_and_empty_bands_at_the_k_points_run_eV": 0.578, "impurity_bands_in_the_gap": [{"spin": "majority", "mean_eV": 2.28, "range_eV": [2.01, 2.35], "filled_percent": 100, "on_the_dopant_percent": 55, "on_its_neighbours_percent": 18, "can_hold_electrons": 2}, {"spin": "majority", "mean_eV": 2.57, "range_eV": [2.56, 2.58], "filled_percent": 100, "on_the_dopant_percent": 69, "on_its_neighbours_percent": 22, "can_hold_electrons": 1}, {"spin": "minority", "mean_eV": 2.77, "range_eV": [2.38, 2.87], "filled_percent": 100, "on_the_dopant_percent": 25, "on_its_neighbours_percent": 15, "can_hold_electrons": 1}], "dopant's_own_levels": [{"shell": "d", "lies": "in the gap", "spin": "majority", "mean_eV": 2.39, "range_eV": [2.01, 2.58], "filled_percent": 100, "on_the_dopant_percent": 63}, {"shell": "d", "lies": "in the conduction band", "spin": "majority", "mean_eV": 4.86, "range_eV": [4.69, 5.22], "filled_percent": 0, "on_the_dopant_percent": 58}, {"shell": "d", "lies": "in the conduction band", "spin": "minority", "mean_eV": 5.3, "range_eV": [4.83, 5.88], "filled_percent": 0, "on_the_dopant_percent": 56}], "energies_looked_at_eV": [-1.1, 6.9]}, "agreement": "The methods agree on the number of free carriers."}, "run_times": ["PBEsol relaxation of a doped cell in VASP, 14 runs (32 to 64 atoms): 131 to 2,152 s each on 8 vCPUs (AMD EPYC, Intel Xeon).", "r²SCAN relaxation of a doped cell in VASP, 10 runs (32 to 64 atoms): 942 to 4,267 s each on 32 vCPUs (AMD EPYC, Intel Xeon).", "r²SCAN bands of the doped cell in VASP (64 atoms): 904 s on 32 vCPUs (Intel Xeon).", "r²SCAN bands of the undoped cell in VASP (64 atoms): 450 s on 32 vCPUs (AMD EPYC).", "TASK bands of the doped cell in VASP (64 atoms): 1,274 s on 32 vCPUs (AMD EPYC).", "TASK bands of the undoped cell in VASP (64 atoms): 498 s on 32 vCPUs (AMD EPYC).", "LAK bands of the doped cell in VASP (64 atoms): 1,168 s on 32 vCPUs (AMD EPYC).", "LAK bands of the undoped cell in VASP (64 atoms): 316 s on 32 vCPUs (Intel Xeon).", "HSE06 bands of the doped cell in VASP (64 atoms): 6,845 s on 32 vCPUs (AMD EPYC).", "HSE06 bands of the undoped cell in VASP (64 atoms): 3,772 s on 32 vCPUs (Intel Xeon).", "r²SCAN stress of the doped cell in VASP (64 atoms): 1,283 s on 32 vCPUs (AMD EPYC).", "r²SCAN stress of the undoped cell in VASP (64 atoms): 757 s on 16 vCPUs (AMD EPYC)."]}